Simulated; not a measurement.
{"formula": "MoTe2", "space_group": "P6_3/mmc", "property": "lattice thermal conductivity", "of": {"temperature_K": 600}, "method": {"name": "the phonons' Boltzmann equation with three-phonon, four-phonon and isotope scattering, and wave-like tunnelling between branches, on forces from r²SCAN+rVV10", "program": "The DFT code, phono3py 4.13 and FourPhonon 1.3, with our own scripts for the force constants", "known_error": "In our test of r²SCAN+rVV10 near 300 K on 14 crystals of layers or chains, and none of molecules, it was typically a factor of 1.4 from the measured value, and mostly too high."}, "notes": ["The conductivity is a mean over directions, for the perfect lattice as it is at 0 K, whether or not that survives to this temperature.", "The force constants were fitted to the forces in 92 randomly displaced supercells, with Born charges found by perturbation theory with r²SCAN.", "Across weak bonds the value is the least sure: in three layered crystals, other random supercells moved it by 11 to 24%, and the ratio of the best direction to the worst by up to 37%.", "The strongest bonds set the cubic forces' share, which says little of a loosely held atom.", "The carriers' medians are weighted by the heat that each mode carries, and that of the free path needn't be the product of the other two. These medians follow whichever modes still carry the heat, so more scattering can raise them.", "The carriers' speed along a direction is only its part that way, and the figures that name no direction are of the mean.", "Branches are counted from the lowest at each wavevector.", "The phonons' mesh has 2,205 wavevectors, and a listed mode's share of the heat is that of all its equivalent wavevectors together. The modes nearest Γ also stand for the longer waves that the mesh misses, so their shares, and those of the lowest frequencies, depend on the mesh.", "The grains' walls are taken to scatter every phonon.", "Wavevectors q are in the reciprocal axes of the conventional cell.", "The values leave out spin–orbit coupling.", "The remaining notes are on the crystal's structure and ground state.", "Without spin–orbit coupling, a narrow gap in r²SCAN+rVV10 of a compound of Sb, Te, Hg or Tl can be too wide as well as too narrow."], "structure": {"cell": {"a": 3.542, "c": 14.18}, "sites": [["Mo", "2c", "1/3", "2/3", 0.25], ["Te", "4f", "1/3", "2/3", 0.6234]], "relaxed_in": "r²SCAN+rVV10", "starting_structure": "a measured one from the Crystallography Open Database"}, "values": {"conductivity_W_per_m_K": 8.8, "conductivity_by_axis_W_per_m_K": {"a": 13, "b": 13, "c": 1.2}, "isotopically_pure_conductivity_W_per_m_K": 9.1, "conductivity_in_100_nm_grains_W_per_m_K": 5.7, "lattice_thermal_diffusivity_mm2_per_s": 5.5, "isochoric_heat_capacity_MJ_per_m3_K": 1.59, "heat_carriers": {"median_free_path_nm": 47, "median_speed_km_per_s": 2.2, "median_lifetime_ps": 17, "percent_of_heat_capacity_that_carries_half_the_heat": 4.1}, "heat_carriers_along_the_best_direction": {"median_speed_km_per_s": 1.9, "median_lifetime_ps": 17, "percent_of_heat_capacity_that_carries_half_the_heat": 2.6}, "heat_carriers_along_the_worst_direction": {"median_speed_km_per_s": 0.99, "median_lifetime_ps": 45, "percent_of_heat_capacity_that_carries_half_the_heat": 0.25}, "frequency_below_which_heat_is_carried_cm-1": {"50%": 55, "90%": 92}, "percent_of_heat_by_frequency_cm-1": {"0 to 20": 7, "20 to 40": 23, "40 to 60": 28, "60 to 80": 23, "80 to 100": 13, "100 to 120": 3, "over 120": 4}, "percent_of_heat_by_branch": {"1": 17, "2": 17, "3": 20, "4": 13, "5": 17, "6": 12, "7 to 18": 4}, "modes_that_carry_the_most_heat": [{"branch": 3, "at": "q = (1/21, 0, 1/5)", "equivalent_wavevectors": 12, "frequency_cm-1": 22, "speed_km_per_s": 3.7, "lifetime_ps": 59, "percent_of_heat": 2.2}, {"branch": 5, "at": "q = (2/21, 1/21, 1/5)", "equivalent_wavevectors": 24, "frequency_cm-1": 54, "speed_km_per_s": 3.5, "lifetime_ps": 25, "percent_of_heat": 1.4}, {"branch": 3, "at": "q = (1/21, 0, 0)", "equivalent_wavevectors": 6, "frequency_cm-1": 21, "speed_km_per_s": 4.0, "lifetime_ps": 55, "percent_of_heat": 1.4}, {"branch": 5, "at": "q = (1/21, 1/21, 1/5)", "equivalent_wavevectors": 12, "frequency_cm-1": 37, "speed_km_per_s": 3.8, "lifetime_ps": 38, "percent_of_heat": 1.2}, {"branch": 2, "at": "q = (1/21, 0, 1/5)", "equivalent_wavevectors": 12, "frequency_cm-1": 14, "speed_km_per_s": 2.1, "lifetime_ps": 86, "percent_of_heat": 1.1}, {"branch": 5, "at": "q = (2/21, 1/21, 2/5)", "equivalent_wavevectors": 24, "frequency_cm-1": 55, "speed_km_per_s": 3.4, "lifetime_ps": 21, "percent_of_heat": 1.1}, {"branch": 2, "at": "q = (1/21, 0, 0)", "equivalent_wavevectors": 6, "frequency_cm-1": 12, "speed_km_per_s": 2.3, "lifetime_ps": 140, "percent_of_heat": 1.1}, {"branch": 5, "at": "q = (1/21, 1/21, 2/5)", "equivalent_wavevectors": 12, "frequency_cm-1": 39, "speed_km_per_s": 3.5, "lifetime_ps": 35, "percent_of_heat": 1.0}], "heat_capacity_weighted_anharmonic_linewidth_percent_of_frequency": 0.86, "cubic_forces_at_classical_thermal_displacements_percent_of_harmonic": 19, "four_phonon_percent_of_heat_carrying_phonons_scattering": 7, "tunnelling_percent_of_conductivity": 0}, "measured": ["The measured thermal conductivity of the lattice is 2.5 ± 0.4 W/(m K), along c, at 300 K, by time-domain thermoreflectance, on a bulk crystal (Li et al., 2023).", "The measured thermal conductivity of the lattice is 19 ± 2.9 W/(m K), in the basal plane, at 300 K, by time-domain thermoreflectance, on a bulk crystal (Li et al., 2023).", "Defects scatter too, so a real sample's value tends to lie below a perfect crystal's."], "ground_state": {"method": "r²SCAN+rVV10", "program": "dft", "energy_above_hull_meV_per_atom": 0, "magnetic_order": "none"}, "notes_on_the_results": {"notes": ["The conductivity would be 9% higher without four-phonon scattering, and 15% lower in the relaxation-time approximation.", "Our own correction for the longest sound waves, which phono3py's mesh samples poorly, gives 4% of the conductivity.", "A separate calculation of its harmonic spectrum, by frozen waves, found no imaginary mode at its own wavevectors."]}, "run_times": {"this_property": ["Drawing of randomly displaced supercells: 1 s on 4 vCPUs (Intel Xeon).", "r²SCAN+rVV10 single point, 80 runs: from 20 s (24 atoms, 18 k-points) to 56 s (30 atoms, 20 k-points) on 16 vCPUs, summing to 52 min.", "r²SCAN+rVV10 single point, 16 runs (18 atoms): from 52 s to 98 s (both of those: 18 k-points) on 4 vCPUs, summing to 20 min.", "r²SCAN DFPT permittivity and Born charges with their ground state (6 atoms, 243 k-points, 400-point k-mesh for the field's response in a reduced basis): 2.0 min on 16 vCPUs (AMD EPYC).", "phono3py and FourPhonon, phonon Boltzmann transport with three-phonon scattering and randomly sampled four-phonon processes, after a fit of force constants to given forces (6 atoms, 2,205 three-phonon q-points): 4.7 min on 16 vCPUs (AMD EPYC).", "Together these used 17 vCPU-hours."]}}